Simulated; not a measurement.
{"formula": "Fe5Ni4", "space_group": "I4/mmm", "property": "plasma frequency and Fermi velocity", "method": {"name": "r²SCAN", "program": "The DFT code and BoltzTraP2 26.3.1", "known_error": "In our tests on 28 metals, its plasma frequencies missed the measured ones by 13% in the median and were mostly too high, most of all in the magnets Fe and FeSn, at 1.7 and 2.6 times the measured."}, "notes": ["BoltzTraP2 interpolated the bands from 3458 irreducible k-points. The sums over the Fermi surface are at 300 K, without spin–orbit coupling. The plasma frequency is Drude's, unscreened. All electrons are taken to have one mean free path λ, which isn't calculated. Correlations that make electrons heavier are left out.", "These are the figures of the magnetic order that is given, and can change much with that order.", "The remaining notes are on the crystal's structure and ground state.", "r²SCAN puts the magnetic metals Cr, Fe and Co too low in energy beside many of their compounds, so one that has been made can seem unstable, most of all where that element is among its competing phases.", "r²SCAN can give a metal moments that are too large, or that the real one lacks, and can choose the wrong order."], "structure": {"cell": {"a": 7.484, "c": 3.64}, "sites": [["Fe", "2a", 0, 0, 0], ["Fe", "8i", 0.3261, 0, 0], ["Ni", "8h", 0.3322, 0.3322, 0]], "relaxed_in": "r²SCAN", "starting_structure": "a calculated one from the Alexandria database"}, "values": {"plasma_frequency_eV": 6.14, "rms_fermi_velocity_1e5_m_per_s": 6.42, "resistivity_times_mean_free_path_1e-16_ohm_m2": 11.0, "lowest_plasma_frequency_eV": 6.14, "highest_plasma_frequency_eV": 6.15, "resistivity_times_mean_free_path_along_best_axis_1e-16_ohm_m2": 10.9, "resistivity_times_mean_free_path_along_worst_axis_1e-16_ohm_m2": 11.2, "spin_polarisation_of_current_percent": 83}, "ground_state": {"method": "r²SCAN", "program": "dft", "energy_above_hull_meV_per_atom": 43, "magnetic_order": "ferromagnetic"}, "notes_on_the_results": {"notes": ["The plasma frequency is 6.14 eV in the ab plane and 6.15 along c, with a root mean square of 6.14.", "The resistivity times λ is 10.9 × 10⁻¹⁶ Ω m² in the ab plane and 11.2 along c, with a harmonic mean of 11.0.", "The mean plasma frequency is 5.88 eV for the majority spin and 1.78 eV for the minority spin, which add in squares. In these sums the two spins have 0.14 and 0.26 states per eV and atom, with root-mean-square velocities of 10.5 and 2.29 × 10⁵ m/s. With one relaxation time, the current's spin polarisation is 83%, in favour of the majority spin."]}, "run_times": {"this_property": ["r²SCAN single point with band energies, 21 runs (9 atoms, 1,029 k-points, spin-polarised): from 14 s (bands at 323 k-points) to 24 s (bands at 384 k-points) on 16 vCPUs (AMD EPYC), summing to 6.6 min.", "BoltzTraP2, band interpolation and Boltzmann transport, 4 runs (9 atoms): from 35 s (15 bands, 210 irreducible k-points) to 46 s (16 bands, 1,292 irreducible k-points) on 4 vCPUs (Intel Xeon), summing to 2.6 min.", "BoltzTraP2, band interpolation and Boltzmann transport (9 atoms, 16 bands, 3,458 irreducible k-points): 89 s on 32 vCPUs (AMD EPYC).", "Together these used 2.7 vCPU-hours."]}}